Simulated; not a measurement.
{"formula": "HfZrSbAs", "space_group": "P6_3mc", "property": "optical response and colour of a metal", "method": {"name": "r²SCAN", "program": "dft", "known_error": "In our tests on 21 metals, its reflectance near 633 nm missed the measured one by 4 percentage points in the median, but by 19 to 28 in copper, TiN and AuAl₂, and in an earlier test by 38 in VN."}, "notes": ["The spectrum is that of independent particles, without local fields or spin–orbit coupling. The free electrons' damping isn't calculated, but taken as 0.1 eV. The transitions between bands are smeared by 0.1 eV, and their lifetimes, which would smooth peaks and dips, are left out.", "A reflectance is a flat surface's at normal incidence, and the colour is that of its mirror reflection in daylight. They and ε are means over polarisations. The film is free-standing and has that mean ε, and the sunlight is AM1.5G. The sphere is far smaller than the wavelength, and a value for a range is a mean over photon energy.", "The lowest plasmon is taken as the first energy at which ε₁ rises through zero with an ε₂ under 2, or under 5 if that zero is sharp. The strongest peak of energy loss can lie far higher. Over 8 eV ε₁ often grazes zero, so the plasmon can be many eV wide, and another zero could have counted. Its energy hasn't been tested against measurement."], "structure": {"cell": {"a": 3.919, "c": 13.254}, "sites": [["Hf", "2b", "1/3", "2/3", 0], ["Zr", "2b", "1/3", "2/3", 0.2849], ["Sb", "2b", "1/3", "2/3", 0.6409], ["As", "2a", 0, 0, 0.3948]], "relaxed_in": "r²SCAN", "starting_structure": "a calculated one from the Open Quantum Materials Database"}, "values": {"unscreened_plasma_energy_of_free_electrons_eV": 2.52, "least_unscreened_plasma_energy_over_polarisations_eV": 2.17, "polarisation_of_plasmon_and_onset": "across c", "lowest_plasmon_eV": 18.19, "interband_onset_eV": null, "reflectance_percent": {"450 nm": 46, "550 nm": 46, "633 nm": 46, "650 nm": 47}, "permittivity_at_633_nm": {"ε1": 4.3, "ε2": 17}, "interband_ε2": {"0.5 eV": 53, "0.75 eV": 40, "1 eV": 33, "1.25 eV": 28, "1.5 eV": 21, "2 eV": 16, "3 eV": 16, "5 eV": 9.3}, "colour_CIELAB": {"L*": 73, "a*": 0, "b*": 0, "C*": 0}, "sunlight_absorbed_by_an_opaque_piece_percent": 48, "daylight_through_a_10_nm_film_percent": 27, "width_of_hyperbolic_range_eV": 0.0, "absorption_of_a_small_sphere_in_water_um2_per_um3": {"400 to 700 nm": 13, "700 to 1350 nm": 6.0}, "mean_interband_ε2_from_800_to_2500_nm": 34}, "ground_state": {"method": "r²SCAN", "program": "dft", "energy_above_hull_meV_per_atom": 0, "magnetic_order": "none"}, "notes_on_the_results": {"notes": ["The free electrons' plasma energy is 2.52 eV (2.7 across c and 2.2 along c). The plasmon is given for light polarised across c, where the crystal conducts best. That polarisation's ε₁ first rises through zero at 0.66 eV, but with an ε₂ of 47 that is too damped to count as a plasmon. The lowest zero that is sharp, or has little loss, is the plasmon at 18.19 eV.", "For light polarised across c, the ε₂ of the transitions between bands is already over 1 at 0.3 eV, the lowest energy that is looked at, so no onset is given. A clear window, in which it stays under 1 just above the plasmon, is looked for only where the plasmon lies under 5 eV.", "At 633 nm, by axis, ε is 3.6 + 13i across c and 5.6 + 24i along c. Depending on the polarisation, it reflects 42% across c and 54% along c, a contrast of 12 points.", "The absorption of a small sphere of it in water has no strong, clear peak between 0.5 and 5 eV, but rises to 48 μm² per μm³ by 5 eV. The sphere's plasmon needs ε₁ near −3.5 and a small ε₂.", "From 2.33 eV to 3.27 eV, ε₁ is negative for one polarisation and positive for another, and that is the widest of several such stretches. But to count as hyperbolic it has to be larger in size than ε₂ in both, and no such range is 0.05 eV wide. Within that stretch it comes nearest at 2.80 eV, where ε is 9.5 + 13i across c and −5.1 + 14i along c."]}, "run_times": {"this_property": ["r²SCAN single point with independent-particle optics (8 atoms, 484 k-points, 141 bands, k·p interpolation between the k-points): 99 s on 4 vCPUs (AMD EPYC)."]}}